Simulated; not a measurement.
{"formula": "Pd2VSe4", "space_group": "C2/m", "property": "magnetic ground state among collinear orders", "method": {"name": "r²SCAN", "program": "dft", "known_error": "On metals of V to Ni other than oxides and halides in our tests, it told rightly whether a magnet has a net moment or is an antiferromagnet in 82 of 96, made strong magnets' net moments 14% too large on average, and gave moments to 13 of 22 that have no magnetic order. Its competing phases and elements may have used any of our builds. Put on one zero, their energies agreed within 0.13 meV per atom in nine of ten, but about one magnetic run in fifty ended in another state."}, "notes": ["The moments are spins alone, and a site's is that within a sphere whose radius is about 0.4 of its atom's shortest bond.", "A label such as Se1 counts that element's sites, in the structure's order.", "Plain r²SCAN's moments in the antiferromagnetic metals that we tested were about right where the measured ones are large, but 1 to 2 μB too high where those are about 2 μB or less. Plain r²SCAN also gives moments, small or large, to many metals that have no magnetic order.", "Without a U, r²SCAN can turn an insulating sulfide or selenide with moments into a metal, as r²SCAN did GaV₄S₈ in our tests, though most such metals had no gap in HSE06 either."], "caution": "Some of these results are doubtful; see the notes after them.", "values": {"magnetic_order": "antiferromagnetic", "kind_of_order_is_decided_in_this_method": true, "net_moment_μB_per_formula_unit": 0.0, "site_moments_μB": {"Pd": [0.13, -0.13], "V": [1.72, -1.72], "Se1": [0.05, -0.05], "Se2": [0.11, -0.11]}, "list_of_orders": [{"order": "the ground state's order (spins opposed in none of the V–V pairs at 3.76 Å, all at 6.52 Å and none at 6.62 Å)", "energy_meV_per_magnetic_atom": -38}, {"order": "spins opposed in none of the V–V pairs at 3.76 Å, none at 6.52 Å and all at 6.62 Å", "energy_meV_per_magnetic_atom": -31}, {"order": "spins opposed in all of the V–V pairs at 3.76 Å, all at 6.52 Å and half at 6.62 Å", "energy_meV_per_magnetic_atom": -16.4}, {"order": "spins opposed in all of the V–V pairs at 3.76 Å, none at 6.52 Å and half at 6.62 Å", "energy_meV_per_magnetic_atom": -14.2}, {"order": "parallel spins", "energy_meV_per_magnetic_atom": 0}]}, "structure": {"cell": {"a": 12.704, "b": 3.752, "c": 6.518, "beta": 118.96}, "sites": [["Pd", "4i", 0.2617, 0, 0.2898], ["V", "2a", 0, 0, 0], ["Se", "4i", 0.114, 0, 0.4442], ["Se", "4i", 0.374, 0, 0.0373]], "relaxed_in": "r²SCAN", "starting_structure": "a calculated one from the Alexandria database"}, "ground_state": {"method": "r²SCAN", "program": "dft", "energy_above_hull_meV_per_atom": 94}, "notes_on_the_results": {"notes": ["By their coarse meshes of k-points, the list's energies can be several meV off.", "Spins are parallel out to 3.75 Å, and opposed in all of the V–V pairs at 6.52 Å and in none at 6.62 Å. The spins form alternating (001) layers, 5.7 Å apart.", "This is the lowest state found from seven collinear starts. The list's distances and energies, per V, are from rougher runs with fewer k-points, on the structure relaxed from parallel spins. With the two compared states relaxed and with the full k-points, this state lies 41 meV per V below parallel spins. The list leaves out further states, from −11.2 up.", "By our own fit to the orders' energies, the couplings compete. So a non-collinear order, which this search leaves out, may be lower."]}}